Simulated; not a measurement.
{"material": "amorphous Al₆₆Ge₂₅Ti₉ oxide", "family": "silicate glasses and oxynitrides", "design": {"base": "Al", "second": "Ti", "second_percent": 9, "third": "Ge", "third_percent": 25, "fourth": null, "fourth_percent": 0, "nitrogen": 0}, "nominal_atomic_percent": {"Al": 24.72, "Ge": 9.36, "O": 62.55, "Ti": 3.37}, "method": "One cell of this glass, which learned potentials quenched from the melt and DFT then relaxed. One cell's values scatter about the glass's. Springs kept the hot anions from pairing. So fast a quench leaves more disorder than a real glass has, and the composition may really crystallise or unmix. VASP then calculated the cells in r²SCAN+rVV10 at one k-point, without spin. A cell counts as relaxed if no force is over 0.15 eV/Å. A learned potential proposes how the ions follow a strain or a field, and directions in which it slides are pinned. That can leave one cell's modulus a fifth too high. The moduli are Voigt's averages, an upper bound. Neighbours are counted within 1.32 times the cation's usual distance to its three nearest anions, and their means are over the cations. The mean bond length averages each kind of bond's median. The formation energy is from the elements' crystals and molecules, whose runs had their own cutoff and k-meshes, with no correction. The electrons' responses are plain r²SCAN's. The spectrum is of independent electrons on a finer mesh, with the empty bands raised by HSE06's shift. Tauc's line is fitted where α is 30,000 to 200,000 per cm, and no gap is given where it ends well below the cells' lowest transitions. The index is at 633 nm, from ε∞ in a finite field, with that spectrum's dispersion.", "check_against_measurements": {"summary": "Against measurements on dense films and bulk glasses of oxides and oxynitrides, this method's mean error, and its root-mean-square error in a change, were: density 1% low and 5% (45 cases); Young's modulus 18% low and 21% (29 cases); index 1% high and 3% (34 cases); dielectric constant κ 3% low and 37% (76 cases); Tauc gap 13% low and 23% (31 cases, and 1 with no value). Over amorphous materials of all sorts, they were 1% high and 2% for 50 bond lengths, and 1% high and 13% for 53 coordination numbers. No formation energy or thermal conductivity was compared.", "properties": {"density": {"bar": "met", "least_change_taken_as_resolved": "12%"}, "Young's modulus": {"bar": "missed, with an error in a change of 21% (23% among films), against a bar of 11% and 64% for predicting no change", "least_change_taken_as_resolved": "26%"}, "refractive index": {"bar": "missed, with an error in a change of 4.1% among films, against a bar of 3.5% and 19% for predicting no change", "least_change_taken_as_resolved": "7%"}, "dielectric constant κ": {"bar": "missed, with an error in a change of 37% (45% among films), against a bar of 15% and 90% for predicting no change", "least_change_taken_as_resolved": "57%"}, "Tauc gap": {"bar": "missed, with an error in a change of 23%, against a bar of 9% and 39% for predicting no change", "least_change_taken_as_resolved": "26%"}, "mean bond length": {"bar": "missed, with an error in a change of 2.7% among films, against a bar of 2% and 22% for predicting no change", "least_change_taken_as_resolved": "4%"}, "mean coordination number": {"bar": "missed, with an error in a change of 13% (15% among films), against a bar of 10% and 69% for predicting no change", "least_change_taken_as_resolved": "17%"}}}, "atoms_in_the_cell": {"Al": 24, "Ge": 9, "O": 60, "Ti": 3}, "density_g_per_cm3": 3.603, "youngs_modulus_gpa": 127.392, "mean_coordination": 4.583, "mean_bond_length_angstrom": 1.817, "formation_energy_ev_per_atom": -2.816, "static_dielectric_constant": 8.936, "refractive_index": 1.751, "tauc_gap_ev": 5.012, "bulk_modulus_gpa": 109.729, "shear_modulus_gpa": 48.753, "electronic_dielectric_constant": 3.001, "hse06_gap_between_levels_at_gamma_ev": 4.822, "failures": [], "structure_from_the_learned_potential": {"cubic_cell_side_angstrom": 10.357, "positions_angstrom": {"Al": [[7.76, 0.077, 1.404], [10.174, 8.587, 6.478], [7.119, 8.262, 9.092], [10.288, 4.646, 9.903], [2.046, 8.877, 0.993], [4.427, 4.082, 0.687], [1.738, 9.832, 8.305], [3.794, 7.856, 4.047], [5.093, 0.012, 7.905], [8.565, 6.642, 4.807], [1.918, 6.251, 0.655], [8.937, 6.601, 8.037], [6.584, 1.76, 5.823], [3.254, 0.337, 5.358], [6.151, 8.963, 5.857], [6.455, 4.914, 8.504], [10.271, 4.453, 6.571], [2.282, 5.479, 4.967], [4.588, 9.995, 2.535], [1.896, 6.594, 7.866], [8.534, 9.761, 4.674], [9.657, 8.952, 10.145], [6.038, 7.992, 1.518], [0.802, 7.901, 3.413]], "Ge": [[7.862, 3.864, 4.549], [0.335, 1.18, 6.26], [8.852, 6.53, 1.658], [1.685, 3.711, 2.444], [5.469, 5.723, 5.463], [3.938, 0.918, 10.254], [4.42, 2.601, 3.628], [6.877, 1.786, 9.151], [9.797, 1.381, 9.524]], "O": [[3.77, 2.601, 10.269], [7.178, 3.504, 9.293], [8.068, 2.655, 5.779], [9.623, 0.358, 0.645], [3.999, 5.134, 4.79], [8.807, 5.066, 0.634], [2.203, 7.205, 4.475], [9.403, 10.25, 6.33], [4.876, 1.362, 2.532], [3.523, 5.578, 0.757], [1.361, 4.413, 3.97], [5.084, 7.501, 5.313], [8.297, 3.452, 2.894], [1.433, 5.468, 6.532], [1.093, 9.566, 2.473], [9.092, 8.304, 8.535], [5.904, 2.956, 4.58], [1.273, 8.252, 7.478], [6.898, 0.149, 5.195], [3.365, 1.998, 4.863], [9.356, 7.008, 6.403], [1.85, 0.179, 6.414], [0.57, 0.84, 8.308], [10.21, 8.712, 4.678], [4.579, 9.998, 6.27], [7.849, 9.106, 0.154], [8.686, 0.066, 2.982], [3.642, 6.671, 7.922], [6.263, 9.672, 2.016], [1.127, 2.125, 2.025], [9.964, 2.959, 10.092], [1.028, 4.749, 1.176], [9.895, 7.453, 0.655], [5.611, 0.538, 9.66], [9.207, 4.893, 5.199], [3.402, 0.099, 8.716], [3.428, 10.1, 1.099], [7.308, 6.48, 8.639], [5.083, 4.962, 9.529], [2.828, 7.712, 10.196], [3.554, 9.634, 3.979], [1.203, 5.857, 9.359], [6.988, 5.537, 4.483], [5.639, 7.834, 10.132], [6.027, 4.88, 6.839], [7.38, 1.712, 0.702], [9.606, 6.726, 3.263], [6.008, 3.999, 1.507], [1.06, 9.371, 9.938], [0.417, 2.829, 6.681], [5.953, 1.606, 7.502], [9.561, 4.967, 8.176], [7.21, 6.844, 1.987], [6.326, 9.034, 7.697], [8.331, 1.0, 8.624], [4.562, 7.968, 2.485], [0.307, 1.218, 4.44], [7.614, 8.205, 4.984], [3.519, 3.642, 2.433], [1.728, 7.367, 1.987]], "Ti": [[7.635, 3.527, 1.183], [4.243, 6.684, 9.631], [0.159, 0.745, 2.742]]}}, "structure_relaxed_by_dft": {"cubic_cell_side_angstrom": 10.349, "positions_angstrom": {"Al": [[7.753, 0.076, 1.411], [10.167, 8.58, 6.468], [7.11, 8.264, 9.094], [10.274, 4.643, 9.888], [2.047, 8.871, 0.99], [4.422, 4.083, 0.684], [1.747, 9.825, 8.289], [3.786, 7.854, 4.044], [5.083, 0.014, 7.908], [8.557, 6.632, 4.808], [1.901, 6.256, 0.64], [8.941, 6.605, 8.04], [6.584, 1.752, 5.828], [3.252, 0.346, 5.353], [6.143, 8.96, 5.855], [6.473, 4.919, 8.51], [10.254, 4.45, 6.565], [2.273, 5.469, 4.966], [4.585, 9.986, 2.537], [1.896, 6.587, 7.853], [8.526, 9.755, 4.671], [9.652, 8.951, 10.135], [6.029, 7.981, 1.522], [0.8, 7.891, 3.408]], "Ge": [[7.842, 3.849, 4.549], [0.331, 1.181, 6.266], [8.846, 6.518, 1.656], [1.676, 3.712, 2.433], [5.463, 5.724, 5.466], [3.935, 0.925, 10.261], [4.426, 2.611, 3.609], [6.874, 1.789, 9.152], [9.795, 1.378, 9.517]], "O": [[3.758, 2.61, 10.251], [7.188, 3.509, 9.303], [8.076, 2.636, 5.783], [9.616, 0.352, 0.645], [3.99, 5.117, 4.804], [8.793, 5.053, 0.628], [2.201, 7.192, 4.468], [9.391, 10.238, 6.322], [4.866, 1.367, 2.503], [3.499, 5.568, 0.729], [1.351, 4.408, 3.965], [5.074, 7.504, 5.309], [8.304, 3.44, 2.892], [1.42, 5.467, 6.525], [1.087, 9.556, 2.469], [9.09, 8.312, 8.525], [5.921, 2.947, 4.569], [1.28, 8.245, 7.466], [6.893, 0.147, 5.188], [3.372, 2.0, 4.846], [9.354, 6.998, 6.401], [1.856, 0.179, 6.412], [0.569, 0.832, 8.294], [10.201, 8.704, 4.671], [4.58, 10.003, 6.268], [7.843, 9.094, 0.164], [8.677, 0.067, 2.982], [3.644, 6.642, 7.902], [6.26, 9.66, 2.025], [1.136, 2.116, 2.014], [9.985, 2.954, 10.077], [1.013, 4.753, 1.166], [9.889, 7.451, 0.655], [5.605, 0.537, 9.664], [9.191, 4.887, 5.195], [3.401, 0.101, 8.716], [3.425, 10.086, 1.106], [7.313, 6.487, 8.65], [5.097, 4.965, 9.535], [2.826, 7.708, 10.172], [3.554, 9.63, 3.977], [1.182, 5.866, 9.34], [6.976, 5.532, 4.475], [5.627, 7.839, 10.129], [6.045, 4.887, 6.842], [7.383, 1.71, 0.708], [9.599, 6.722, 3.264], [5.992, 3.995, 1.524], [1.063, 9.371, 9.927], [0.438, 2.835, 6.67], [5.95, 1.609, 7.505], [9.534, 4.955, 8.166], [7.201, 6.829, 1.985], [6.312, 9.025, 7.698], [8.327, 1.001, 8.614], [4.553, 7.955, 2.484], [0.31, 1.204, 4.439], [7.608, 8.194, 4.992], [3.515, 3.655, 2.42], [1.729, 7.361, 1.983]], "Ti": [[7.621, 3.525, 1.19], [4.242, 6.673, 9.612], [0.161, 0.742, 2.741]]}}, "run_times": ["melt and quench on the learned potential PET-MAD-S 1.6 (with VASP's single points, to correct its pressure), 6 runs (96 to 99 atoms): 6,180 to 8,028 s each on 4 vCPUs (AMD EPYC).", "r²SCAN+rVV10 relaxation in VASP, 6 runs (96 to 99 atoms): 370 to 1,055 s each on 16 vCPUs (AMD EPYC, Intel Xeon).", "r²SCAN response to a field in VASP, 4 runs (96 to 99 atoms): 960 to 1,598 s each on 16 vCPUs (AMD EPYC, Intel Xeon).", "r²SCAN+rVV10 force constants in VASP, 4 runs (96 to 99 atoms): 955 to 1,182 s each on 16 vCPUs (AMD EPYC, Intel Xeon).", "r²SCAN+rVV10 elastic constants in VASP, 6 runs (96 to 99 atoms): 1,337 to 1,658 s each on 16 vCPUs (AMD EPYC, Intel Xeon).", "HSE06 levels in VASP, 4 runs (96 to 99 atoms): 138 to 175 s each on 16 vCPUs (AMD EPYC, Intel Xeon).", "r²SCAN optical spectrum in VASP, 4 runs (96 to 99 atoms): 481 to 824 s each on 16 vCPUs (AMD EPYC, Intel Xeon)."]}